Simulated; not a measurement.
{"formula": "FeTaO4", "space_group": "Pbcn", "property": "effective masses", "method": {"name": "r²SCAN+U without spin–orbit coupling or phonons, as the bare bands' conductivity masses, averaged over each edge's carriers at 300 K", "program": "The DFT code and BoltzTraP2 26.3.1"}, "notes": ["A carrier's mass is the harmonic mean over directions.", "The distance to the next band is the least at one k-point, among the states within 0.1 eV of the edge.", "The moments are held in their order, which a real crystal may have lost at 300 K. Another order, even of nearly the same energy, can halve or double a heavy mass.", "Values are capped at 50 mₑ. A heavier mass is only rough, and the interpolation's noise can make it far too light.", "These masses can depend strongly on the U, and with the same U two codes differed by a quarter in one of our tests. Real carriers in such a crystal may hop as small polarons, which are left out.", "Coordinates of k are in the reciprocal axes of the conventional cell.", "The remaining notes are on the crystal's structure and ground state.", "In our tests on oxides, the gap in r²SCAN with a U missed measured ones by 0.5 eV on average, and was about as often too wide as too narrow.", "r²SCAN+U can choose the wrong magnetic order, or give one to a crystal that really has none."], "caution": "Some of these results are doubtful; see the notes after them.", "values": {"electron_mass_mₑ": 5.5, "electron_masses_by_direction_mₑ": {"along a": 3.3, "along c": 4.4, "along b": "over 50"}, "electron_density_of_states_mass_mₑ": 5.8, "effective_density_of_conduction_states_at_300_K_per_cm3": 3.5e+20, "conduction_bottom_at": "Γ", "distance_to_the_next_conduction_band_of_its_spin_eV": 0.02, "hole_mass_mₑ": 1.7, "hole_masses_by_direction_mₑ": {"along b": 0.9, "along a": 2.7, "along c": 3.5}, "hole_density_of_states_mass_mₑ": 2.3, "effective_density_of_valence_states_at_300_K_per_cm3": 8.8e+19, "valence_top_at": "zone-boundary point k = (0.5, 0, 0)", "distance_to_the_next_valence_band_of_its_spin_eV": 0.0}, "structure": {"cell": {"a": 4.678, "b": 5.633, "c": 10.066}, "sites": [["Fe", "4a", 0, 0, 0], ["Ta", "4c", 0, 0.332, 0.25], ["O", "8d", 0.2126, 0.2712, 0.0856], ["O", "8d", 0.2276, 0.0381, 0.3293]], "relaxed_in": "r²SCAN+U (U = 2.5 eV on Fe)", "starting_structure": "a calculated one from the Alexandria database"}, "ground_state": {"method": "r²SCAN+U", "program": "dft", "energy_above_hull_meV_per_atom": 10, "magnetic_order": "antiferromagnetic"}, "notes_on_the_results": {"notes": ["Electrons, whose edge lies at Γ: 3.34 mₑ along a, 4.39 along c and 65 along b, with a harmonic mean of 5.53. Their density-of-states mass, with all bands and valleys, is 5.80 mₑ. At the edge's own wavevector, the next band of its spin lies 0.08 eV higher. Among the states within 0.1 eV of the edge, that vertical distance falls to about 0.02 eV.", "The remaining notes are on the crystal's structure and ground state.", "The crystal lies 10 meV per atom above another structure of this formula, one from the Materials Project in space group P2/c."], "on_the_method": {"known_error": "We have no test on magnets or on bands as narrow as its electrons', whose masses depend strongly on the functional and the U, and whose real carriers often hop as small polarons."}}, "run_times": {"this_property": ["r²SCAN+U single point with band energies, 6 runs (24 atoms, 150 k-points, spin-polarised): from 15 s (bands at 66 k-points) to 93 s (bands at 320 k-points) on 16 vCPUs, summing to 4.3 min.", "BoltzTraP2, band interpolation and Boltzmann transport (24 atoms, 20 bands, 586 irreducible k-points): 34 s on 4 vCPUs (AMD EPYC).", "Together these used 71 vCPU-minutes."]}}